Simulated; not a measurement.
{"formula": "Na2MnGe2Se6", "space_group": "I4/mcm", "property": "orbital make-up of the electronic states", "method": {"name": "r²SCAN+rVV10, with Löwdin's projections of the states", "program": "our DFT code", "known_error": "In our tests on 61 crystals, our DFT code and VASP agreed within 0.05 eV on a centre and 1 point on a share nine times in ten, but another choice of orbitals often changes a share by 10 to 60% of itself, and typically moves a centre by 0.1 eV, or by 0.3 for an early metal's d and 0.7 for a metal's p."}, "notes": ["Our DFT code projects the states on free atoms' orbitals, made orthogonal by Löwdin's method, and our own script averages over energy, so counts and shares are approximate.", "A shell's centre is the mean energy of the middle 80% of its filled states, over all its element's atoms, and its marks are the means around their 10% and 90% points. Its count includes its share of the bonds, so a formally empty shell has one too.", "Energies are from the valence-band top, and states are counted down to −12 eV, or −17 for Ge 4s, Ge 4p and Se 4p. A shell may have gaps between its marks, so its centre is a mean and needn't be a level. Weight in a distant band can pull a mark far out, and the centre too.", "The shares of the highest filled and the lowest empty state are means over any states that are degenerate with them. Those within 0.3 eV can differ, since a flatter band nearby can outweigh that state.", "The rest of the states lies in shells that aren't named, such as most elements' outer s, or in no orbital, as between the atoms. Most metals' empty p shells aren't projected on, so their neighbours' counts and shares take in part of that weight.", "These states are calculated without spin–orbit coupling, which would split Se 4p.", "The remaining notes are on the crystal's structure and ground state.", "Without a U, the gap in r²SCAN+rVV10 of a compound with moments on an open d shell can be several times too narrow.", "r²SCAN+rVV10 can choose the wrong magnetic order, or give one to a crystal that really has none."], "values": {"filled_shells": {"Mn 3d": {"electrons_per_atom": 5.3, "centre_eV": -2.49, "lower_mark_eV": -3.5, "upper_mark_eV": -0.6}, "Ge 4s": {"electrons_per_atom": 1.3, "centre_eV": -9.43, "lower_mark_eV": -14.4, "upper_mark_eV": -6.5}, "Ge 4p": {"electrons_per_atom": 2.3, "centre_eV": null, "lower_mark_eV": null, "upper_mark_eV": -2.3}, "Se 4p": {"electrons_per_atom": 4.6, "centre_eV": -2.28, "lower_mark_eV": -5.1, "upper_mark_eV": -0.7}}, "shares_within_0.3_eV_of_the_valence_band_top_percent": {"Se 4p": 73, "Mn 3d": 22, "Ge 4p": 1, "the rest": 3}, "shares_within_0.3_eV_of_the_conduction_band_bottom_percent": {"Se 4p": 52, "Ge 4s": 27, "Mn 3d": 8, "Ge 4p": 3, "the rest": 9}, "shares_of_the_highest_filled_state_percent": {"Se 4p": 78, "Mn 3d": 18, "Ge 4p": 1, "the rest": 2}, "shares_of_the_lowest_empty_state_percent": {"Se 4p": 51, "Ge 4s": 28, "Mn 3d": 9, "Ge 4p": 3, "the rest": 9}}, "structure": {"cell": {"a": 7.745, "c": 18.98}, "sites": [["Na", "8f", 0, 0, 0.1116], ["Mn", "4b", 0, 0.5, 0.25], ["Ge", "8g", 0, 0.5, 0.0848], ["Se", "8h", 0.1639, 0.6639, 0], ["Se", "16l", 0.1712, 0.6712, 0.3411]], "relaxed_in": "r²SCAN+rVV10", "starting_structure": "a measured one from the Crystallography Open Database"}, "ground_state": {"method": "r²SCAN+rVV10", "program": "our DFT code", "energy_above_hull_meV_per_atom": 6, "magnetic_order": "antiferromagnetic"}, "notes_on_the_results": {"notes": ["Part of Ge 4p lies far down, among the s bands, which pull its lower mark down to −12.9 eV, and can pull its centre too, which comes out at −5.67 eV, so neither is given as a value."]}, "run_times": {"this_property": ["Our DFT code, r²SCAN+rVV10 single point with density of states (44 atoms, 48 k-points, 147-point k-mesh for the density of states, spin-polarised): 3.2 min on 16 vCPUs (AMD EPYC)."]}}